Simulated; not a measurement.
{"formula": "Ba8AsP3Br4", "space_group": "R-3m", "property": "relaxed structure and formation energy", "method": {"name": "r²SCAN+rVV10", "program": "dft"}, "notes": ["A learned potential took the relaxation's first steps, and DFT finished it. No distortion of lower symmetry was looked for, except any that an order of spins or orbitals brings, so the crystal may be unstable against one.", "The hull is built from a list of measured and predicted phases of these elements, in the same method. Most of those were relaxed by a learned potential and then loosely by DFT, which in a few left the potential's cell as it was.", "A label such as Ba1 counts that element's sites, in the structure's order.", "Our list of phases has no other structure of this formula, so none was compared.", "The gap in r²SCAN+rVV10 is typically 20 to 30% too narrow, by our tests."], "caution": "Some of these results are doubtful; see the notes after them.", "structure": {"cell": {"a": 9.394, "c": 23.334}, "sites": [["Ba", "6c", 0, 0, 0.2615], ["Ba", "18h", 0.165, 0.835, 0.5944], ["As", "3a", 0, 0, 0], ["P", "9e", 0.5, 0, 0], ["Br", "3b", 0, 0, 0.5], ["Br", "9d", 0.5, 0, 0.5]], "relaxed_in": "r²SCAN+rVV10", "before_relaxation": {"source": "a calculated one from the Alexandria database", "space_group": "R-3m", "cell": {"a": 9.465, "c": 23.995}, "sites": [["Ba", "6c", 0, 0, 0.2629], ["Ba", "18h", 0.1645, 0.8355, 0.5955], ["As", "3a", 0, 0, 0], ["P", "9e", 0.5, 0, 0], ["Br", "3b", 0, 0, 0.5], ["Br", "9d", 0.5, 0, 0.5]]}}, "values": {"formation_energy_eV_per_atom": -1.861, "energy_above_hull_meV_per_atom": 1, "cohesive_energy_eV_per_atom": 4.2, "band_gap_eV": 1.36, "density_g_per_cm3": 4.43, "volume_Å3_per_atom": 37.15, "magnetic_order": "none", "dimensions_of_bonding": 3, "is_polar": false, "nearest_neighbours_Å": {"Ba–P": 3.18, "Ba–As": 3.22, "Ba–Br": 3.47}, "neighbours": {"Ba1": "3 P at 3.19 Å and 3 Br at 3.50 Å [BaP₃Br₃ octahedron, angles 84 to 95°]", "Ba2": "2 P at 3.18 Å, 1 As at 3.22 Å and 3 Br (1 at 3.47 and 2 at 3.50 Å) [BaP₂AsBr₃ octahedron, angles 84 to 95°]", "As": "6 Ba at 3.22 Å", "P": "6 Ba (4 at 3.18 and 2 at 3.19 Å)", "Br1": "6 Ba at 3.47 Å", "Br2": "6 Ba at 3.50 Å"}, "lowest_mixture_of_other_formulas": [{"formula": "Ba2PBr", "space_group": "R-3m", "share_of_atoms": 0.75, "formation_energy_eV_per_atom": -1.852, "structure_is_by_analogy": true}, {"formula": "Ba2AsBr", "space_group": "R-3m", "share_of_atoms": 0.25, "formation_energy_eV_per_atom": -1.892, "structure_is_from": "OQMD"}], "energy_above_that_mixture_meV_per_atom": 1}, "notes_on_the_results": {"notes": ["Through its 3 P and 3 Br, Ba1 shares edges with 12 Ba, and corners with 6 Ba (Ba–P/Br–Ba 180°). Through its 1 As, 2 P and 3 Br, Ba2 shares edges with 12 Ba, and corners with 6 Ba (Ba–P/As/Br–Ba 180°).", "The formation energy is relative to bcc Ba, grey As, black P (measured enthalpies usually start from red P or else from white P, which lies higher) and solid Br₂.", "No moments survive from a start with parallel spins.", "Whether the band gap is direct is left open, since the calculated cell is nearly 4 copies of a smaller one, whose bands it folds together."], "on_the_method": {"known_error": "On compounds with a large volume per atom in our tests, it missed measured formation enthalpies by 0.06 eV per atom and volumes by 1.7% on average. Its competing phases and elements may have used any of our builds. Put on one zero, their energies agreed within 0.13 meV per atom in nine of ten, but about one magnetic run in fifty ended in another state."}}, "run_times": {"relaxation_and_ground_state": ["The learned potential PET-MAD, first guess at the structure, which DFT may not use (16 atoms): 12 s on 4 vCPUs (AMD EPYC).", "r²SCAN+rVV10 single point (16 atoms, 16 k-points, spin-polarised): 27 s on 4 vCPUs (Intel Xeon).", "r²SCAN+rVV10 relaxation, 2 runs (16 atoms): 13 s (16 k-points, 5 steps) and 18 s (4×4×4 k-mesh, 2 steps) on 16 vCPUs (Intel Xeon).", "r²SCAN+rVV10 single point with band energies (16 atoms, 16 k-points, bands at 26 k-points): 13 s on 16 vCPUs (Intel Xeon).", "r²SCAN+rVV10 single point with band energies (16 atoms, 16 k-points, bands at 3 k-points): 17 s on 4 vCPUs (Intel Xeon).", "Together these used 15 vCPU-minutes."]}}